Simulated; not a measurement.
{"series": "SiH2I2* → SiHI2* + H* on NbSi₂(10-12)", "what_changes": "the layer that covers the face", "about": "These values are gathered from the members' own records, and the series may have further members that aren't given here. A pair of members is compared in the methods that have both. The methods disagree on it if two put it in opposite orders, each by more than any stated margin, and it's otherwise too close to tell if one is within that margin. Signs are counted likewise. A percentage is null where the mean size is within the margin. Agreement between methods doesn't show that they're right.", "quantities": [{"quantity": "the top above the free molecule, in eV", "methods_and_checks": ["Plane-wave PAW DFT. rev-vdW-DF2 made the structures and vibrations, from starts that learned potentials proposed, and r²SCAN+rVV10, optB88-vdW and RPBE are single points on those structures. optB88-vdW is close kin to rev-vdW-DF2, so their agreement shows little. RPBE has no dispersion, so it binds large fragments too weakly, to the slab and to each other. A star marks what is adsorbed. Energies are electronic, with no zero-point energy unless they say so. PET-MAD ran with D3 dispersion. A covered cell keeps its whole layer, and no barrier to getting through that is counted. Against 15 barriers of small molecules on Ru, Rh, Ir and NiAl, derived from measurements (three are those of functionals that match molecular beams, one of them RPBE), the mean absolute error was 0.41 eV (46% of the mean size) in rev-vdW-DF2, 0.50 (55%) in r²SCAN+rVV10, 0.35 (39%) in optB88-vdW and 0.16 (18%) in RPBE. On average rev-vdW-DF2 put the 7 from the gas 0.56 eV (77%) too low, the 5 splittings on the surface 0.29 eV (31%) too low and the 3 recombinations 0.28 eV (22%) too high. In rev-vdW-DF2, 29 differences between them of over 0.2 eV (0.87 on average) were 58% off, and 86% had the right sign. So rev-vdW-DF2 missed our pass mark (0.2 eV and 25%, with differences under 50% off and 85% right in sign). RPBE met it. Trends between faces are barely tested. No measured case had a halogen, a precursor or a large ligand, or was on Mo or a silicide. That check is of clean faces. Among spectators only two values were checked, water's binding among O on Ru and CO's barrier to burning among O on Rh (with 0.44 of a layer, against the measured 0.5), and the mean absolute error was 0.18 eV (20% of the mean size) in rev-vdW-DF2, 0.33 (37%) in r²SCAN+rVV10, 0.18 (21%) in optB88-vdW and 0.27 (30%) in RPBE. These are too few for a pass."], "members": [{"member": "N(CH3)2*, 6 in the cell, or 3.9 a nm²", "note": "On the lowest proposed path DFT couldn't converge this step's saddle, so the barrier is only an estimate, which may be too high or too low. Its own record lists doubts. ", "rev-vdW-DF2": 0.16, "r²SCAN+rVV10": -0.06, "optB88-vdW": 0.19, "RPBE": 2.34}, {"member": "I*, 8 in the cell, or 5.2 a nm²", "note": "Its own record lists doubts.", "rev-vdW-DF2": -0.02, "r²SCAN+rVV10": 0.04, "optB88-vdW": -0.07, "RPBE": 1.38}, {"member": "Br*, 10 in the cell, or 6.5 a nm²", "note": "On the lowest proposed path DFT found no saddle, and its start relaxed straight to the products. Its own record lists doubts. ", "rev-vdW-DF2": 0.71, "r²SCAN+rVV10": 0.93, "optB88-vdW": 0.76, "RPBE": 2.5}, {"member": "CH3*, 12 in the cell, or 7.8 a nm²", "note": "Its own record lists doubts. ", "rev-vdW-DF2": 0.69, "r²SCAN+rVV10": 0.81, "optB88-vdW": 0.75, "RPBE": 2.39}, {"member": "Cl*, 14 in the cell, or 9.1 a nm²", "note": "Its own record lists doubts. ", "r²SCAN+rVV10": 1.69, "optB88-vdW": 1.33, "RPBE": 2.83}, {"member": "Si*, 21 in the cell, or 13.7 a nm²", "note": "Its own record lists doubts. ", "rev-vdW-DF2": -0.15, "r²SCAN+rVV10": -0.08, "optB88-vdW": -0.19, "RPBE": 0.91}, {"member": "F*, 25 in the cell, or 16.3 a nm²", "note": "On the lowest proposed path DFT couldn't converge this step's saddle, so the barrier is only an estimate, which may be too high or too low. Its own record lists doubts. ", "rev-vdW-DF2": 1.73, "r²SCAN+rVV10": 1.8, "optB88-vdW": 1.6, "RPBE": 2.81}]}]}